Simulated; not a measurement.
{"reaction": "[Zr(OH)₂(H₂O)₆]²⁺ + C₆H₆O₃ ⇌ [Zr(C₆H₅O₃)(OH)(H₂O)₄]²⁺ + 3 H₂O", "what": "Exchange of hydroxide, oxide or water for C₆H₆O₃, to give Zr(IV) with 1 × maltolate, at a net charge of +2", "ligand": {"name": "maltolate", "as_a_neutral_molecule": "C₆H₆O₃", "SMILES_without_its_movable_protons,_and_with_its_donors_numbered": "Cc1occc(=[O:1])c1[O-:2]"}, "about": "An equilibrium in water at 25 °C and infinite dilution, of the sort that decides what wet etches, cleans and polishes dissolve and keep in solution. A complex here has one central atom, and is given in its lowest form found, with whatever number of bound waters that has. Ions and ligands are crossed to fill series, so many of these species would really precipitate, polymerise or react further, or form too slowly to be seen, and none of that is considered.", "series": ["Exchange of hydroxide, oxide or water for C₆H₆O₃, to give M(IV) with 1 × maltolate, at a net charge of +2", "Exchange of hydroxide, oxide or water for L, with a charge of 0, to give Zr(IV) with 1 × L, at a net charge of +2", "Exchange of hydroxide, oxide or water for C₆H₆O₃, to give Zr(IV) with n × maltolate, at a net charge of +2", "Exchange of hydroxide, oxide or water for C₆H₆O₃, to give Zr(IV) with 1 × maltolate, at a net charge of q"], "method": {"solvent": "There are two models of the water, both inside a continuum. The fuller one gives each solute 12 explicit outer waters, beyond any that are bound to its centre. The other has no outer waters. The continuum has no hydrogen bonds, and hydrates small or highly charged ions too weakly, so without outer waters a reaction that neutralises charge is often too favourable by many powers of ten.", "structures": "The learned potential OrbMol-v2, with a cheap continuum and corrections from DFT, searched the number of bound waters, the donors, the protons' places, the shape and the conformation. The lowest forms were then relaxed in B3LYP-D4 by PySCF, in C-PCM water with SMD's radii, with def2-SVP on H to F, def2-TZVP on heavier atoms (less the main groups' f functions), and diffuse functions on N, chalcogens and halogens. They were ranked by their free energy in ωB97M-V, the main method, less 8 kJ/mol for each bound water, which is our estimate of its gain from outer waters. The lowest was given outer waters, as were any close second and any likely form with one or two more bound waters, which may last only among outer ones. The lowest of those was then taken, by that method and the potential's vibrations, or by DFT's own where those were in doubt. It's used in every method. The model with no outer waters uses the form from which that cluster was begun, which needn't be its own lowest. Except under its clusters, a species is described below as it is with no outer waters.", "outer_waters": "The learned potential searched about 250 arrangements of the outer waters on that form, and B3LYP-D4 relaxed the whole of the likeliest cluster in which the solute keeps its protons and ligands. Its vibrations are from one-sided differences of DFT's forces, less the potential's estimate of their anharmonic error. A solute X has the chemical potential of X(H₂O)₁₂, less that of (H₂O)₁₂ at a twelfth of the liquid's concentration. One minimum so stands for the liquid's many arrangements. Bound waters may come off as it relaxes, which leaves more than 12 outer ones, and those further ones are subtracted at water's own chemical potential. The solute's conformation isn't searched again among the waters, so it may keep an inner hydrogen bond that they would really open. A free ligand, or an ion with only water's ligands, usually has the mean of two or three independent searches. Any CCSD(T) value with outer waters is ωB97M-V's, plus what CCSD(T) changes in the reaction without them, in which each proton is for this counted as H₃O⁺ less H₂O. There is none if a species has another form among the waters.", "free_energies": "All methods share the terms for nuclear motion: a rigid rotor with B3LYP-D4's unscaled harmonic vibrations, from differences of its forces, with Grimme's free-rotor entropy for modes under about 100 cm⁻¹. Small imaginary wavenumbers, which waters' nearly free turns often give, count as real. The terms include the spin's multiplicity and the symmetry number, which for a complex and its clusters is that of its donors on the nearest ideal polyhedron, halved if it's chiral and its ligand isn't. A linear complex has the whole molecule's, if that is larger. Other forms, conformers and orbital degeneracy aren't counted. Solutes are at 1 mol/L, and water is the pure liquid.", "stand_ins": "So it searched again, with a closed-shell element standing in for the centre, for the outer waters of [Zr(OH)₂(H₂O)₆]²⁺, and for the outer waters of [Zr(C₆H₅O₃)(OH)(H₂O)₄]²⁺. DFT relaxed both results with the real element, and the second was taken if it was clearly lower or a new form.", "energies": "Final energies are single points by PySCF, in the def2-TZVPD basis with density fitting, in SMD's continuum of water at 25 °C, with SMD18's radii for Br and I and at least 2 Å for each metal. Elements past Kr have def2's scalar-relativistic core potentials, and there is no other relativity, no spin–orbit coupling and no counterpoise correction. The second continuum is C-PCM, with 1.2 times the van der Waals radii (1.32 Å for H, and at least 2.4 Å for metals) and no surface tensions. The values in a vacuum are on the same structures. There most ions with two or more negative charges don't bind their last electrons, which only the basis holds in. ", "water": "With outer waters, a water molecule's chemical potential is the step from (H₂O)₁₂ to (H₂O)₁₃, by the means of about 16 searches of each. Without them, it's that of one molecule in the continuum, at 55.34 mol/L.", "properties": "Charges, spins and Wiberg's bond orders are of ωB97M-V's orbitals in SMD, in intrinsic atomic orbitals that are built on the free atoms' Hartree–Fock orbitals. The frontier levels are that calculation's too, where the lowest empty one is often a diffuse state, and the dipole is about the centre of mass.", "tests": "Of 464 species that were searched again with twice the starts, 13 came out over 14 kJ/mol lower with outer waters, which is 2.5 powers of ten in a constant, and 13 as much higher. The largest fall was 25 kJ/mol. Of 925 searches of outer waters on ions that had several, 1 ended over 25 kJ/mol above their middle one, or the lower of two. Such a stray is left out, but wouldn't be noticed in a complex with a ligand, which nearly always has only one. In 189 reactions with no outer waters, ωB97M-V/def2-QZVPPD was 2.9 kJ/mol from the main method on average (4.2% of their free energies' mean size). In 189 reactions with no outer waters, ωB97M-V by Psi4 was 0.9 kJ/mol from the main method on average (1.3% of their free energies' mean size).", "runs": "The runs below include those on rival forms, whose warnings needn't apply to the forms that are used."}, "results": [{"model": "with 12 outer waters", "equation": "[Zr(OH)₂(H₂O)₆]²⁺ + C₆H₆O₃ ⇌ [Zr(C₆H₅O₃)(OH)(H₂O)₄]²⁺ + 3 H₂O", "known_error": "We found too few measured constants of this sort to check it. As a rough guide, this is the check of our binding constants. Against 553 binding constants that were measured, or follow from measured constants, ωB97M-V's values with 12 outer waters were 2.5 powers of ten off on average (50% of their mean size), with a mean error of +1.8.", "scatter": "Independent searches of one solute's outer waters scatter by about 6 kJ/mol, which here is a standard deviation of about 1.4 in the value.", "log₁₀ K of exchange": {"ωB97M-V": 6.7, "PBE0-D3(BJ)": 11.5, "r²SCAN-D4": 8.4}, "agreement": "The 3 methods agree in sign, and span 4.8, or 72% of ωB97M-V's value. They share the structures and the model of the water, whose errors aren't in that spread."}, {"model": "with no outer waters", "equation": "[Zr(OH)₂(H₂O)₆]²⁺ + C₆H₆O₃ ⇌ [Zr(C₆H₅O₃)(OH)(H₂O)₄]²⁺ + 3 H₂O", "known_error": "We found too few measured constants of this sort to check it. As a rough guide, this is the check of our binding constants. Against 553 binding constants that were measured, or follow from measured constants, ωB97M-V's values with no outer waters were 9.3 powers of ten off on average (185% of their mean size), with a mean error of +9.3.", "log₁₀ K of exchange": {"ωB97M-V": 11.3, "PBE0-D3(BJ)": 12.9, "r²SCAN-D4": 11.1, "LC-ωPBE-D3(BJ)": 12.8}, "agreement": "The 4 methods agree in sign, and span 1.8, or 16% of ωB97M-V's value. They share the structures and the model of the water, whose errors aren't in that spread.", "in_another_continuum": {"ωB97M-V in C-PCM": 12.1}}], "free_energy's_parts_kJ_per_mol": {"ωB97M-V energy in a vacuum": -88.9, "ωB97M-V SMD solvation": 75.6, "B3LYP-D4 nuclear motion, with spin and symmetry": -51.3, "total with no outer waters": -64.7, "ωB97M-V change to the model with outer waters": 26.4, "total with 12 outer waters": -38.3}, "species": [{"species": "[Zr(OH)₂(H₂O)₆]²⁺", "spin": "singlet", "coordination_number": 8, "shape": "dodecahedral", "bonds_to_the_centre": [{"donor": "OH", "B3LYP-D4_lengths_Å": [1.996, 2.001], "ωB97M-V_bond_orders": [0.89, 0.87]}, {"donor": "H₂O", "B3LYP-D4_lengths_Å": [2.3, 2.323, 2.332, 2.338, 2.381, 2.392], "ωB97M-V_bond_orders": [0.33, 0.32, 0.32, 0.32, 0.28, 0.27]}], "ωB97M-V_charges_e": {"Zr": 1.77, "H₂O, on average": 0.18, "OH, on average": -0.44}, "most_positive_proton": {"on": "O", "ωB97M-V_charge_e": 0.444, "B3LYP-D4_bond_length_Å": 0.972}, "ωB97M-V_levels_eV": {"highest filled": -11.054, "lowest empty": 0.344}, "ωB97M-V_dipole_D": 14.17, "ωB97M-V_SMD_solvation_energy_kJ_per_mol": -979.8, "B3LYP-D4_zero_point_energy_kJ_per_mol": 458.8, "symmetry_number": 1.0, "searched": {"relaxations by the learned potential": 264, "constitutions ranked by DFT": 17, "forms that DFT began to relax": 6}, "other_forms": [{"form": "[Zr(OH)₂(H₂O)₅]²⁺", "spin": "singlet", "shape": "pentagonal bipyramidal", "donors": {"H₂O": 5, "OH": 2}, "free_energy_above_it_with_no_outer_waters_kJ_per_mol": {"ωB97M-V": -6.2, "PBE0-D3(BJ)": -12.3, "r²SCAN-D4": -5.9, "LC-ωPBE-D3(BJ)": -12.0}}, {"form": "[Zr(OH)₂(H₂O)₄]²⁺", "spin": "singlet", "shape": "octahedral", "donors": {"H₂O": 4, "OH": 2}, "free_energy_above_it_with_no_outer_waters_kJ_per_mol": {"ωB97M-V": -8.0, "PBE0-D3(BJ)": -19.2, "r²SCAN-D4": -4.3, "LC-ωPBE-D3(BJ)": -20.5}}], "forms_compared_with_outer_waters": {"about": "Each is from its own search, and as DFT left it. Their free energies are by ωB97M-V and the learned potential's vibrations, and are unsure by about 10 kJ/mol. ", "forms": [{"form": "[Zr(OH)₂(H₂O)₆]²⁺", "spin": "singlet", "shape": "dodecahedral", "donors": {"H₂O": 6, "OH": 2}, "free_energy_kJ_per_mol": 0}, {"form": "[Zr(OH)₂(H₂O)₅]²⁺", "spin": "singlet", "shape": "capped trigonal prismatic", "donors": {"H₂O": 5, "OH": 2}, "free_energy_kJ_per_mol": 5}]}, "its_clusters_with_outer_waters": [{"hydrogen_bonds_given_to_the_outer_waters": 10, "hydrogen_bonds_taken_from_them": 3, "ωB97M-V_charge_on_them_e": 0.53, "B3LYP-D4_bonds_to_the_centre_Å": {"OH": [2.053, 2.084], "H₂O": [2.242, 2.257, 2.299, 2.326, 2.329, 2.366]}, "ωB97M-V_chemical_potential_less_that_with_no_outer_waters_kJ_per_mol": -45.2}, {"hydrogen_bonds_given_to_the_outer_waters": 12, "hydrogen_bonds_taken_from_them": 3, "ωB97M-V_charge_on_them_e": 0.61, "B3LYP-D4_bonds_to_the_centre_Å": {"OH": [2.061, 2.082], "H₂O": [2.25, 2.255, 2.301, 2.322, 2.337, 2.343]}, "ωB97M-V_chemical_potential_less_that_with_no_outer_waters_kJ_per_mol": -49.7}]}, {"species": "C₆H₆O₃", "spin": "singlet", "the_ligands'_movable_protons_are_on": {"phenolic O": 1}, "most_positive_proton": {"on": "O", "ωB97M-V_charge_e": 0.414, "B3LYP-D4_bond_length_Å": 0.978}, "ωB97M-V_most_negative_donor's_charge_e": -0.65, "ωB97M-V_levels_eV": {"highest filled": -8.84, "lowest empty": 0.68}, "ωB97M-V_dipole_D": 6.13, "ωB97M-V_SMD_solvation_energy_kJ_per_mol": -30.5, "B3LYP-D4_zero_point_energy_kJ_per_mol": 293.5, "symmetry_number": 1, "searched": {"relaxations by the learned potential": 132, "constitutions ranked by DFT": 2, "forms that DFT began to relax": 2}, "its_clusters_with_outer_waters": [{"hydrogen_bonds_given_to_the_outer_waters": 1, "hydrogen_bonds_taken_from_them": 3, "ωB97M-V_charge_on_them_e": -0.08, "ωB97M-V_chemical_potential_less_that_with_no_outer_waters_kJ_per_mol": 12.6}, {"hydrogen_bonds_given_to_the_outer_waters": 1, "hydrogen_bonds_taken_from_them": 4, "ωB97M-V_charge_on_them_e": -0.12, "ωB97M-V_chemical_potential_less_that_with_no_outer_waters_kJ_per_mol": 14.4}, {"hydrogen_bonds_given_to_the_outer_waters": 1, "hydrogen_bonds_taken_from_them": 3, "ωB97M-V_charge_on_them_e": -0.07, "ωB97M-V_chemical_potential_less_that_with_no_outer_waters_kJ_per_mol": 21.1}]}, {"species": "[Zr(C₆H₅O₃)(OH)(H₂O)₄]²⁺", "spin": "singlet", "coordination_number": 7, "shape": "pentagonal bipyramidal", "opposite_each_other": ["H₂O and OH"], "bonds_to_the_centre": [{"donor": "phenolic O of C₆H₅O₃", "B3LYP-D4_lengths_Å": [2.101], "ωB97M-V_bond_orders": [0.62]}, {"donor": "carbonyl O of C₆H₅O₃", "B3LYP-D4_lengths_Å": [2.185], "ωB97M-V_bond_orders": [0.49]}, {"donor": "OH", "B3LYP-D4_lengths_Å": [1.925], "ωB97M-V_bond_orders": [1.07]}, {"donor": "H₂O", "B3LYP-D4_lengths_Å": [2.254, 2.27, 2.275, 2.314], "ωB97M-V_bond_orders": [0.37, 0.36, 0.33, 0.32]}], "ωB97M-V_charges_e": {"Zr": 1.76, "C₆H₅O₃": -0.26, "H₂O, on average": 0.21, "OH": -0.33}, "most_positive_proton": {"on": "O", "ωB97M-V_charge_e": 0.448, "B3LYP-D4_bond_length_Å": 0.972}, "ωB97M-V_levels_eV": {"highest filled": -8.973, "lowest empty": 0.077}, "ωB97M-V_dipole_D": 16.47, "ωB97M-V_SMD_solvation_energy_kJ_per_mol": -842.3, "B3LYP-D4_zero_point_energy_kJ_per_mol": 557.3, "symmetry_number": 0.5, "searched": {"relaxations by the learned potential": 176, "constitutions ranked by DFT": 32, "forms that DFT began to relax": 9}, "other_forms": [{"form": "[Zr(C₆H₅O₃)(OH)(H₂O)₅]²⁺", "spin": "singlet", "shape": "dodecahedral", "donors": {"carbonyl O of C₆H₅O₃": 1, "phenolic O of C₆H₅O₃": 1, "H₂O": 5, "OH": 1}, "free_energy_above_it_with_no_outer_waters_kJ_per_mol": {"ωB97M-V": 15.7, "PBE0-D3(BJ)": 22.4, "r²SCAN-D4": 14.5, "LC-ωPBE-D3(BJ)": 22.4}}], "B3LYP-D4_harmonic_wavenumbers_cm⁻¹": "36 42 61 72 91 101 117 126 130 139 153 164 171 178 190 194 212 218 224 242 261 268 273 284 300 312 343 344 350 367 381 398 496 531 536 541 554 558 566 595 617 624 658 753 768 845 866 942 969 1033 1069 1106 1220 1281 1301 1369 1394 1413 1417 1498 1536 1549 1560 1569 1570 1594 1652 3036 3109 3168 3233 3254 3735 3737 3738 3740 3813 3817 3818 3824 3870", "B3LYP-D4_atoms_Å": "Zr 0.000 0.000 0.000; C -3.503 -1.346 -3.510; C -3.313 -1.805 -2.113; O -4.202 -2.739 -1.702; C -4.184 -3.270 -0.480; C -3.258 -2.911 0.458; C -2.298 -1.939 0.092; O -1.355 -1.489 0.849; C -2.344 -1.383 -1.228; O -1.407 -0.479 -1.485; H -4.514 -0.926 -3.640; H -2.759 -0.581 -3.760; H -3.400 -2.193 -4.208; H -4.976 -4.005 -0.332; H -3.266 -3.365 1.450; O 0.493 1.168 -1.883; O -0.794 1.532 0.852; O 1.352 -1.576 -0.929; O 2.046 1.012 0.382; O 0.905 -0.870 1.872; H 0.051 0.869 -2.696; H 1.406 1.405 -2.118; H -0.878 2.390 1.285; H 1.466 -1.620 -1.894; H 2.202 -1.830 -0.533; H 2.804 0.766 -0.175; H 2.050 1.982 0.437; H 0.641 -1.751 2.184; H 1.849 -0.748 2.070", "forms_compared_with_outer_waters": {"about": "Each is from its own search, and as DFT left it. Their free energies are by ωB97M-V and the learned potential's vibrations, and are unsure by about 10 kJ/mol. ", "forms": [{"form": "[Zr(C₆H₅O₃)(OH)(H₂O)₄]²⁺", "spin": "singlet", "shape": "pentagonal bipyramidal", "donors": {"carbonyl O of C₆H₅O₃": 1, "phenolic O of C₆H₅O₃": 1, "H₂O": 4, "OH": 1}, "free_energy_kJ_per_mol": 0}, {"form": "[Zr(C₆H₅O₃)(OH)(H₂O)₅]²⁺", "spin": "singlet", "shape": "dodecahedral", "donors": {"carbonyl O of C₆H₅O₃": 1, "phenolic O of C₆H₅O₃": 1, "H₂O": 5, "OH": 1}, "free_energy_kJ_per_mol": 13}]}, "its_clusters_with_outer_waters": [{"hydrogen_bonds_given_to_the_outer_waters": 9, "hydrogen_bonds_taken_from_them": 3, "ωB97M-V_charge_on_them_e": 0.59, "B3LYP-D4_bonds_to_the_centre_Å": {"phenolic O of C₆H₅O₃": [2.169], "carbonyl O of C₆H₅O₃": [2.235], "OH": [1.934], "H₂O": [2.222, 2.233, 2.253, 2.287]}, "ωB97M-V_chemical_potential_less_that_with_no_outer_waters_kJ_per_mol": -32.1}], "the_first_cluster's_B3LYP-D4_atoms_Å": "Zr 0.000 0.000 0.000; C -3.622 -1.372 -3.462; C -3.388 -1.849 -2.076; O -4.298 -2.746 -1.632; C -4.250 -3.286 -0.414; C -3.276 -2.961 0.485; C -2.296 -2.020 0.086; O -1.330 -1.596 0.824; C -2.355 -1.479 -1.238; O -1.381 -0.632 -1.548; H -4.698 -1.364 -3.684; H -3.213 -0.360 -3.589; H -3.124 -2.035 -4.191; H -5.064 -3.989 -0.236; H -3.264 -3.411 1.478; O 0.572 1.117 -1.911; O -1.098 1.437 0.685; O 1.545 -1.433 -0.740; O 1.724 1.349 0.530; O 0.814 -0.682 1.952; H 0.264 0.716 -2.763; H 1.532 1.321 -2.070; H -1.148 2.335 1.095; H 1.763 -1.520 -1.712; H 2.381 -1.615 -0.232; H 2.654 1.139 0.255; H 1.614 2.334 0.446; H 0.555 -1.545 2.365; H 1.724 -0.459 2.281; O 3.846 -1.737 0.590; H 3.740 -1.398 1.512; H 4.336 -2.571 0.650; O -2.422 4.816 -0.655; H -3.207 4.284 -0.857; H -1.702 4.430 -1.207; O -0.181 3.823 -1.943; H -0.033 2.853 -2.002; H 0.067 4.180 -2.809; O 4.268 0.859 -0.278; H 4.041 1.060 -1.212; H 4.291 -0.117 -0.182; O 4.664 1.913 2.255; H 4.596 1.713 1.295; H 4.133 2.714 2.382; O -0.193 -2.982 2.939; H -0.836 -2.784 2.227; H 0.264 -3.787 2.649; O 3.127 1.646 -2.655; H 3.298 1.192 -3.496; H 3.276 2.587 -2.841; O 1.347 3.999 0.318; H 0.898 4.095 -0.558; H 2.119 4.584 0.294; O 3.310 -0.362 2.885; H 3.795 0.497 2.771; H 3.452 -0.640 3.802; O -0.267 -0.391 -3.982; H -0.814 -0.128 -4.737; H -0.882 -0.638 -3.252; O -1.130 3.975 1.668; H -0.208 4.136 1.377; H -1.673 4.347 0.934; O 2.070 -1.693 -3.342; H 1.288 -1.250 -3.742; H 2.830 -1.152 -3.607"}], "run_times": ["a search by a learned potential (OrbMol-v2, with a cheap continuum), with single points by B3LYP-D4 in C-PCM water in PySCF, 3 runs (3 to 26 atoms): 18 to 331 s each on 8 vCPUs (AMD EPYC).", "relaxation of the likeliest forms by B3LYP-D4 in C-PCM water, in PySCF, 2 runs (20 to 26 atoms): 245 to 623 s each on 8 vCPUs (AMD EPYC, Intel Xeon).", "a search by a learned potential (OrbMol-v2, with a cheap continuum), with single points and forces by B3LYP-D4 in C-PCM water in PySCF, 2 runs (26 to 38 atoms): 395 to 2,349 s each on 8 vCPUs (AMD EPYC).", "relaxation of the likeliest forms by B3LYP-D4 in C-PCM water, in PySCF, 2 runs (3 to 15 atoms): 17 to 198 s each on 4 vCPUs (AMD EPYC, Intel Xeon).", "vibrations by B3LYP-D4 in C-PCM water, in PySCF (3 atoms): 5 s on 4 vCPUs (AMD EPYC).", "def2-TZVPD single points in PySCF, in four functionals in SMD water, and in ωB97M-V also in C-PCM and a vacuum, 7 runs (3 to 23 atoms): 11 to 775 s each on 4 vCPUs (AMD EPYC, Intel Xeon).", "vibrations by B3LYP-D4 in C-PCM water, in PySCF, 6 runs (15 to 29 atoms): 159 to 1,269 s each on 16 vCPUs (AMD EPYC, Intel Xeon).", "a search of outer waters by a learned potential (OrbMol-v2, with a cheap continuum), 9 runs (51 to 68 atoms): 520 to 1,636 s each on 32 vCPUs (AMD EPYC, Intel Xeon).", "relaxation with outer waters by B3LYP-D4 in C-PCM water, in PySCF, 11 runs (51 to 59 atoms): 577 to 1,920 s each on 16 vCPUs (AMD EPYC, Intel Xeon).", "a search of outer waters by a learned potential (OrbMol-v2, with a cheap continuum), with a closed-shell stand-in for the centre, 6 runs (56 to 68 atoms): 1,024 to 2,489 s each on 32 vCPUs (AMD EPYC, Intel Xeon).", "def2-TZVPD single points in PySCF, in three functionals in SMD water, 3 runs (59 to 65 atoms): 894 to 2,123 s each on 32 vCPUs (AMD EPYC, Intel Xeon).", "def2-TZVPD single points in PySCF, in three functionals in SMD water, 5 runs (51 to 56 atoms): 1,069 to 1,669 s each on 16 vCPUs (AMD EPYC, Intel Xeon).", "vibrations with outer waters by B3LYP-D4 in C-PCM water, in PySCF, 16 runs (51 to 65 atoms): 1,224 to 6,357 s each on 32 vCPUs (AMD EPYC, Intel Xeon).", "relaxation of the likeliest forms by B3LYP-D4 in C-PCM water, in PySCF (35 atoms): 952 s on 16 vCPUs (AMD EPYC).", "def2-TZVPD single points in PySCF, in four functionals in SMD water, and in ωB97M-V also in C-PCM and a vacuum, 4 runs (26 to 35 atoms): 797 to 2,005 s each on 8 vCPUs (Intel Xeon).", "vibrations by B3LYP-D4 in C-PCM water, in PySCF (32 atoms): 1,384 s on 32 vCPUs (AMD EPYC).", "relaxation with outer waters by B3LYP-D4 in C-PCM water, in PySCF, 4 runs (65 to 68 atoms): 825 to 3,164 s each on 32 vCPUs (AMD EPYC, Intel Xeon).", "def2-TZVPD single points in PySCF, in three functionals in SMD water (68 atoms): 1,526 s on 60 vCPUs (AMD EPYC)."]}